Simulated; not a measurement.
{"film": "amorphous SiOₓ with x = 1.5", "guest": "Ge", "method": "Plane-wave PAW DFT in our DFT code, at Γ, in fixed periodic cells with one added atom of the guest. Many starts were proposed by a learned potential, and r²SCAN found every structure here, with a cutoff of 330 eV, coarse grids and a held total spin. Energies are single points at those structures, with a free spin and the program's search for lower electronic states, in r²SCAN, r²SCAN+rVV10 and PBEsol at 570 eV, and in HSE06 and DD-PBE0 at 510 eV. (The cutoffs are smooth, and the program's warnings quote their upper ends, 10% higher.) Another method may prefer another site, spin or path than r²SCAN's. DD-PBE0 is PBE0 with 1/ε∞ of exact exchange, here 0.39. A full shell with a wide gap was tested for a magnetic state only in r²SCAN. There is no spin–orbit coupling, and no thermal or zero-point term. A cell's highest filled and lowest empty Kohn–Sham levels are given where they lie at the guest, shifted for its images, which can put them outside the gap.", "cells": "The film is modelled by 5 periodic cells, with no surface, which were chosen from 12 for a low energy and a wide gap. Each was built from chosen groups, with no dangling bond, by Wooten, Winer and Weaire's bond switching on our own rough springs, at a chosen 2.2 g/cm³, so its chemistry is assumed, and a deposited film has more defects. The learned potential PET-MAD-S 1.6 then relaxed each, with or without a brief anneal, and kept whichever of 60 or more local disturbances lowered it, and r²SCAN+rVV10 relaxed it to zero stress. This record uses 2 of them.", "check_against_measurements": "We found no measured energy of solution or charge level to check these against. Ten ions' bonds in silica, two silicate glasses and As₂Se₃ were a mean of 3.7% from those in X-ray absorption, and mostly too long, which missed our mark of 3%. The measured ions have compensating charges nearby, which these lack, and six are in a glass of another composition.", "known_errors": "Cells scatter by a median 0.14 eV, and in 10 trials another seed's first search moved the stablest energy by a mean of 0.15 eV (each about 6% of a typical one), and at worst by 0.65 eV. In cells four times as large, 9 energies at charge +1 moved by a mean of 0.02 eV (about 1%), 16 at +2 by 0.10 eV (2%), and 10 at higher charges by 0.25 eV (5%), and at worst by 0.53 eV. About a tenth of charged sites have a potential that is centred away from the guest, and can be further off. VASP's r²SCAN, at the same structures, differed from 21 energies of solution by a mean of 0.04 eV (1.5%). A search twice as hard found a site over 0.1 eV lower for 16 of 81 charges, and ended that much higher for 3. Real films have rarer and deeper sites, and other defects, than a few small cells do, and their density may differ.", "film_alone": {"atoms_in_a_cell": {"Si": 44, "O": 66}, "density_g_per_cm3": 2.22, "r²SCAN_permittivity_at_Γ_as_a_median_of_three_cells": {"static": 4.45, "optical": 2.58}, "gap_at_Γ_eV": {"r²SCAN": 3.25, "r²SCAN+rVV10": 3.2, "PBEsol": 2.83, "HSE06": 4.02, "DD-PBE0": 5.84}}, "definitions": "An energy of solution is that of moving one atom from its own crystal (diamond-type Ge, relaxed in each semilocal method on a dense mesh), or from the vacuum, to the lowest site found in a cell. Any electrons go to or from the middle of that method's gap. A real contact sets another Fermi level, and each eV higher adds the charge × 1 eV, so a negative energy needn't mean that the metal dissolves. A charge is the whole cell's, and needn't be the guest's oxidation state. Its images are corrected by Kumagai and Oba's scheme. Charges from 0 to +3 were tried. A learned potential relaxed over 100 starts in a cell, in its voids and its bonds, and at each charge r²SCAN relaxed the lowest few and some others. In cell 1 r²SCAN also started from low sites found there for Ga. The guest replaces no atom, so a slow reaction with the film could end lower. A charge has values only if r²SCAN leaves no loose electron, hole or spin in the film in at least half of the cells, though the film's own bonds may take up or give a pair of electrons. A level under 0 or over the gap lies in a band. Two of the film's atoms count as bonded up to 0.33 Å over their covalent radii's sum, unless both are Si, Ge, B or P and they share two or more N, O or C neighbours. A bond is listed as broken or made only if their distance also changes by over 0.5 Å, and a metal's contacts with metals, Si or Ge aren't listed.", "stablest_charge_at_mid-gap": {"r²SCAN": "0", "r²SCAN+rVV10": "0", "PBEsol": "0", "HSE06": "0", "DD-PBE0": "0"}, "its_mean_energy_of_solution_eV": {"from_its_crystal": {"r²SCAN": 1.63, "r²SCAN+rVV10": 1.51, "PBEsol": 1.6}, "from_the_free_atom": {"r²SCAN": -2.24, "r²SCAN+rVV10": -2.55, "PBEsol": -2.55, "HSE06": -1.91, "DD-PBE0": -1.91}}, "references'_moments_μB": {"the_free_atom": 2.0}, "mean_charge_levels_over_the_valence_edge_eV": {"r²SCAN": {"+2/+1": -0.54, "+1/0": 0.15}, "r²SCAN+rVV10": {"+2/+1": -0.55, "+1/0": 0.16}, "PBEsol": {"+2/+1": -0.45, "+1/0": 0.01}, "HSE06": {"+2/+1": 0.08, "+1/0": 0.5}, "DD-PBE0": {"+2/+1": 1.07, "+1/0": 1.37}}, "methods_agree_on": {"the_stablest_charge": true, "the_sign_from_its_crystal": true, "the_sign_from_the_free_atom": true}, "by_charge": {"0": {"mean_from_its_crystal_eV": {"r²SCAN": 1.63, "r²SCAN+rVV10": 1.51, "PBEsol": 1.6}, "mean_from_the_free_atom_eV": {"r²SCAN": -2.24, "r²SCAN+rVV10": -2.55, "PBEsol": -2.55, "HSE06": -1.91, "DD-PBE0": -1.91}, "r²SCAN_lowest_sites": {"cell 1": {"from_its_crystal_eV": 1.97, "film's_bonds_changed": {"broken": {"Si–Si": 1, "Si–O": 1}, "made": {"Si–O": 1}}, "neighbours_Å": "Si 2.35, Si 2.40", "cell's_moment_μB": 0, "highest_filled_level": {"over_the_film's_valence_edge_eV": 0.49, "share_on_the_guest": 0.28}, "lowest_empty_level": {"over_the_film's_valence_edge_eV": 2.0, "share_on_the_guest": 0.52}, "atoms_within_3.6_Å_of_the_guest_xyz": "Si 1.74 1.53 -0.43; Si 0.96 -1.17 -1.86; O -1.96 2.04 0.36; Si 2.65 0.73 1.64; Si -0.91 2.81 1.38; O 1.88 -2.36 -1.24; O -0.66 -3.01 1.22; O -0.63 1.85 2.68; O 0.56 -1.55 2.95; Si 2.09 -1.41 2.45; O 1.98 -0.47 -2.92"}, "cell 2": {"from_its_crystal_eV": 1.3, "film's_bonds_changed": {"broken": {"Si–O": 1, "Si–Si": 3}, "made": {"Si–Si": 1, "Si–O": 1}}, "neighbours_Å": "Si 2.34, Si 2.37, Si 2.38, Si 2.39", "cell's_moment_μB": 0, "atoms_within_3.6_Å_of_the_guest_xyz": "Si 0.79 -1.75 1.34; Si -1.45 1.40 1.25; Si 2.06 0.60 -1.03; Si -0.89 0.11 -2.21; O -1.76 1.49 -2.22; O -2.44 0.43 2.10; O -0.24 -3.01 1.23; O 2.61 1.96 -0.32; O -2.41 2.23 0.25; O 0.78 -1.32 2.93; O 3.21 -0.54 -0.87; O -0.72 2.46 2.24; O -1.80 -1.13 -2.76; Si 1.18 0.50 -3.24"}}}, "+1": {"mean_from_its_crystal_eV": {"r²SCAN": 3.1, "r²SCAN+rVV10": 2.95, "PBEsol": 3.01}, "mean_from_the_free_atom_eV": {"r²SCAN": -0.77, "r²SCAN+rVV10": -1.11, "PBEsol": -1.14, "HSE06": -0.4, "DD-PBE0": -0.36}, "r²SCAN_lowest_sites": {"cell 1": {"from_its_crystal_eV": 3.26, "charge_correction_in_that_eV": 0.33, "film's_bonds_changed": {"broken": {"Si–Si": 1, "Si–O": 1}, "made": {"Si–O": 1}}, "neighbours_Å": "Si 2.44, Si 2.58", "cell's_moment_μB": 1.0, "guest's_Hirshfeld_moment_μB": 0.35, "highest_filled_level": {"over_the_film's_valence_edge_eV": -0.47, "share_on_the_guest": 0.28}, "lowest_empty_level": {"over_the_film's_valence_edge_eV": 0.42, "share_on_the_guest": 0.31}, "atoms_within_3.6_Å_of_the_guest_xyz": "Si 2.03 1.30 -0.39; O -1.52 1.98 0.31; Si 1.32 -1.08 -1.94; O 2.03 -2.08 -0.90; Si -0.54 2.85 1.37; O -0.27 1.84 2.63; O -0.25 -3.07 1.24; O 0.93 -1.52 2.91; Si 3.05 0.66 1.71; O -3.37 -0.94 -0.77"}, "cell 2": {"from_its_crystal_eV": 2.94, "charge_correction_in_that_eV": 0.12, "film's_bonds_changed": {"broken": {"Si–O": 1, "Si–Si": 3}, "made": {"Si–Si": 1, "Si–O": 1}}, "neighbours_Å": "Si 2.35, Si 2.38, Si 2.39, Si 2.39", "cell's_moment_μB": 1.0, "guest's_Hirshfeld_moment_μB": 0.03, "highest_filled_level": {"over_the_film's_valence_edge_eV": -0.46, "share_on_the_guest": 0.26}, "atoms_within_3.6_Å_of_the_guest_xyz": "Si 0.80 -1.75 1.35; Si -1.46 1.40 1.25; Si 2.06 0.59 -1.04; Si -0.89 0.10 -2.21; O -1.77 1.47 -2.24; O -2.44 0.41 2.10; O -0.23 -3.00 1.22; O 2.62 1.94 -0.31; O -2.42 2.22 0.24; O 0.79 -1.32 2.93; O 3.18 -0.58 -0.93; O -0.73 2.46 2.25; Si 1.18 0.48 -3.24; O -1.80 -1.14 -2.76"}}}, "+2": {"mean_from_its_crystal_eV": {"r²SCAN": 5.27, "r²SCAN+rVV10": 5.1, "PBEsol": 4.87}, "mean_from_the_free_atom_eV": {"r²SCAN": 1.39, "r²SCAN+rVV10": 1.04, "PBEsol": 0.72, "HSE06": 1.53, "DD-PBE0": 1.49}, "r²SCAN_lowest_sites": {"cell 1": {"from_its_crystal_eV": 5.0, "charge_correction_in_that_eV": 1.37, "film's_bonds_changed": "none", "neighbours_Å": "O 1.92, O 2.09, O 2.18", "cell's_moment_μB": 0, "lowest_empty_level": {"over_the_film's_valence_edge_eV": 1.21, "share_on_the_guest": 0.37}, "atoms_within_3.6_Å_of_the_guest_xyz": "O -1.06 -1.55 -0.38; O -1.58 1.11 -0.82; O -0.73 0.14 2.05; O 0.21 2.46 1.51; Si 0.47 1.28 2.56; Si -0.90 2.21 -1.95; O 2.33 -1.33 1.55; O 0.19 1.37 -2.79; Si -0.25 -2.93 -1.06; Si -3.13 0.59 -0.39; Si -2.75 -1.67 0.11; O 2.70 -1.57 -1.05; O -0.13 3.24 -1.00; Si 2.43 0.04 2.47; Si 1.65 -2.17 -2.16; O 1.29 -0.97 -3.21"}, "cell 2": {"from_its_crystal_eV": 5.53, "charge_correction_in_that_eV": 1.35, "film's_bonds_changed": {"broken": {"Si–Si": 2}, "made": {"Si–O": 1}}, "neighbours_Å": "Si 2.25, Si 2.30, Si 2.34, Si 2.43", "cell's_moment_μB": 0, "lowest_empty_level": {"over_the_film's_valence_edge_eV": -0.01, "share_on_the_guest": 0.14}, "atoms_within_3.6_Å_of_the_guest_xyz": "Si -0.07 1.27 -1.85; Si 1.37 -1.85 -0.12; Si 1.03 -0.12 2.10; Si -2.33 0.50 0.48; O 1.52 -1.84 1.66; O -2.17 0.60 2.10; O -0.67 0.48 -3.08; O 2.78 -1.54 -0.77; O -1.92 -2.46 -1.01; O 0.69 -3.20 -0.59; O -0.26 2.83 -1.77; Si -1.07 0.25 3.25; O -3.37 -0.67 0.09"}}}}, "charges_with_no_value": {"+3": "In r²SCAN a hole lies in the film, or in a new bond between its anions, in most or all of the cells."}, "doubts": ["Some of these results are doubtful; see the notes after them."], "notes_on_the_results": {"doubts": ["No lower charge than the stablest was tried.", "At charge 0 in cell 1, the film ends 0.27 eV lower in r²SCAN once the guest is taken out again, and that gain isn't counted.", "At charge +1 in cell 1, the film ends 0.27 eV lower in r²SCAN once the guest is taken out again, and that gain isn't counted.", "At charge +1 in cell 2, in r²SCAN, r²SCAN+rVV10, PBEsol, HSE06 and DD-PBE0, a hole lies in the film, or in a new bond between its anions."]}, "run_times": ["the guest's starting places, by geometry alone, 2 runs: 12 s each on 4 vCPUs (AMD EPYC).", "relaxations with a learned potential, and not DFT, 16 runs (111 atoms): 6 to 24 s each on one shared H100.", "relaxations at each charge, in r²SCAN at the searches' cutoff, in our DFT code, 2 runs (111 atoms): 1,993 to 2,539 s each on 8 vCPUs (AMD EPYC, Intel Xeon).", "relaxations at each charge, in r²SCAN at the searches' cutoff, in our DFT code, 4 runs (111 atoms): 110 to 673 s each on 4 vCPUs (AMD EPYC 9755).", "relaxations of the film with the guest taken out, in r²SCAN at the searches' cutoff, in our DFT code, 4 runs (110 atoms): 126 to 274 s each on 4 vCPUs (AMD EPYC 9755).", "single points in r²SCAN, with the search for lower states, in our DFT code, 4 runs (110 atoms): 57 to 110 s each on 8 vCPUs (AMD EPYC 9755).", "single points in r²SCAN, then r²SCAN+rVV10, then PBEsol, with the search for lower states, in our DFT code, 8 runs (110 to 111 atoms): 56 to 535 s each on 8 vCPUs (AMD EPYC, AMD EPYC 9755).", "single points in HSE06, then DD-PBE0, with the search for lower states, in our DFT code, 2 runs (110 atoms): 13 to 14 s each on one H200.", "single points in HSE06, then DD-PBE0, with the search for lower states, in our DFT code, 6 runs (111 atoms): 14 to 29 s each on one H100.", "the free atom in r²SCAN, in our DFT code (1 atoms): 193 s on 8 vCPUs (AMD EPYC).", "the free atom in r²SCAN+rVV10, in our DFT code (1 atoms): 156 s on 8 vCPUs (AMD EPYC).", "the free atom in PBEsol, in our DFT code (1 atoms): 48 s on 8 vCPUs (AMD EPYC).", "the free atom in HSE06, in our DFT code (1 atoms): 116 s on 8 vCPUs (AMD EPYC).", "the free atom in DD-PBE0, in our DFT code (1 atoms): 123 s on 8 vCPUs (AMD EPYC).", "the guest's own crystal, relaxed in r²SCAN, in our DFT code (2 atoms): 9 s on 8 vCPUs (AMD EPYC).", "the guest's own crystal, relaxed in r²SCAN+rVV10, in our DFT code (2 atoms): 16 s on 8 vCPUs (AMD EPYC).", "the guest's own crystal, relaxed in PBEsol, in our DFT code (2 atoms): 8 s on 8 vCPUs (AMD EPYC)."]}